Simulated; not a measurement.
{"material": "amorphous SiO₂/largely crystalline HfO₂ with an oxide layer of 75% Nb and 25% Be", "family": "dipole layers between amorphous silica and largely crystalline hafnia", "design": {"dopant": "Nb", "codopant": "Be", "share": 25}, "added_cations_1e14_per_cm2": {"Be": 1.81, "Nb": 5.44}, "method": "Learned potentials made this structure. NEP89 quenched the two films, and PET-MAD relaxed them, and then, with every mass set to 25 u, melted the middle of the stack at 5000 K, held it at 3200 K for 4.5 ps, cooled it to 1400 K in 9 ps and then to 100 K, and relaxed it. r²SCAN at 500 eV (PAW, Γ point, dipole correction) then relaxed it for up to 12 steps, towards 0.12 eV/Å. Atoms tagged 0 stayed where the potentials put them, and those tagged 2 moved as one body. The undoped stacks' and crystalline oxides' values were calculated beforehand in the DFT code, with the same PAW files. A threshold shift is the vacuum step of a blank, which is the same stack with a layer of HfO₂, less this stack's.", "check_against_measurements": "This method missed its check: for six elements, differences between mean shifts were 0.32 V off, where 0.25 was allowed and predicting no change gives 0.44. That supports a large change's direction, and not its size. The other quantities are unchecked. No measured shift was compared for Be. No measured shift was compared for Nb.", "limits": "There is no silicon channel, gate metal or fixed charge, and the layer was put at the interface by hand. The potentials have no explicit long-range electrostatics. PET-MAD's energies favour large dipoles more than r²SCAN's do, so it probably exaggerates differences between layers. The slab's free faces can set its gap. The melt's height is fixed by an assumed volume for each oxide, which the added thickness mostly repeats.", "note": "This is one small glass. Its step scatters from glass to glass by 0.6 to 1.2 V, depending on the layer, so only the mean of many is a prediction. A state's shares are as the DFT code divides it among the atoms, and another division would give other shares.", "zero_of_the_shifts": "The blank only adds HfO₂ to HfO₂, which should shift nothing, yet its vacuum step lies 0.26 ± 0.05 V from that of the stack with no layer, for an unknown cause. So the zero of these shifts is unsure by about that much, and those from the blank were mostly more negative than the measured ones. This layer's mean shift is negative from the blank and positive from the stack with no layer, so the calculation doesn't show which way it moves a threshold.", "threshold_shift_of_all_cells_V": {"mean": -0.161, "standard_error": 0.064, "cells": 128, "mean_from_the_stack_with_no_layer": 0.104}, "r2SCAN": {"vacuum_step_hafnia_less_silica_eV": -2.283, "slab_gap_eV": 2.777, "highest_filled_state_shares": {"Si": 0.05, "O": 0.93, "Hf": 0.0, "Nb": 0.0, "Be": 0.02}, "lowest_empty_state_shares": {"Si": 0.01, "O": 0.31, "Hf": 0.02, "Nb": 0.67, "Be": 0.0}, "threshold_shift_V": 0.743, "largest_force_left_eV_per_angstrom": 0.113, "dopants": {"Be": {"effective_coordination_number": 2.96, "oxygen_bond_angstrom": 1.542, "share_of_its_oxygens_on_Si": 0.5, "share_of_its_oxygens_on_Hf": 0.33}, "Nb": {"effective_coordination_number": 4.47, "oxygen_bond_angstrom": 1.912, "share_of_its_oxygens_on_Si": 0.3, "share_of_its_oxygens_on_Hf": 0.43}}, "Si_O_Si_bridges": 42, "oxygens_on_one_Si": 12, "O_O_bonds": 0}, "structure_from_the_learned_potentials": {"cell_angstrom": [10.5, 10.5, 30.0], "elements": "Si O Si O O O O Si Si Si O Si Si O O O O O Si O O O Si Si O O Si O O Si Si O Si O O O O O Si O O Si O O O O O Si Si O O O O Si Si O O O O O O Si Si O O O O Si O Si O O O Hf Hf O Hf Hf O Hf Hf O O O O O O O O O Hf Hf Hf O O O O O O O Hf Hf Hf Hf O O O O Hf O O O Hf O O Hf O O O O O Hf O O O O O Hf O O O O Hf O Hf Hf Hf Hf O O O O O Hf Nb Nb O O O Be Nb O O O O O Nb Nb O O Nb O O O O O O Be O", "tags": "1111100100001101100111010101011000010011100001010010110000011100101110112221112112112111112221111212111212121111121222121121221211121111121112211111111111111111111111111", "positions_angstrom": [[7.392, 6.942, 10.059], [7.097, 0.292, 17.684], [0.959, 3.561, 10.744], [2.278, 6.081, 13.183], [7.116, 0.464, 9.86], [4.228, 0.771, 6.238], [3.615, 0.023, 8.592], [10.418, 6.402, 10.379], [8.544, 1.323, 6.354], [1.654, 8.799, 6.858], [7.317, 7.693, 6.335], [6.32, 3.353, 6.39], [8.655, 5.643, 13.47], [6.889, 3.33, 10.406], [10.498, 6.438, 8.779], [6.482, 6.0, 10.998], [8.896, 6.791, 10.648], [3.289, 8.769, 6.689], [4.272, 9.977, 7.207], [7.004, 8.448, 10.34], [0.606, 0.45, 12.623], [10.43, 4.605, 17.434], [1.027, 1.058, 6.069], [5.622, 3.109, 9.382], [3.034, 5.487, 8.255], [4.491, 2.204, 10.16], [7.544, 6.204, 6.977], [1.035, 7.376, 11.024], [8.376, 9.32, 8.218], [3.211, 1.786, 11.083], [6.788, 4.505, 11.522], [3.107, 3.1, 7.364], [0.102, 6.146, 7.199], [7.594, 2.522, 5.805], [7.888, 10.376, 5.938], [8.605, 1.256, 12.592], [9.104, 5.886, 6.67], [1.35, 9.315, 8.399], [9.943, 1.048, 11.673], [4.208, 0.173, 17.773], [0.311, 4.994, 11.089], [2.081, 4.222, 7.899], [1.308, 1.248, 7.674], [0.946, 4.78, 6.892], [2.177, 1.953, 5.291], [10.315, 2.513, 11.121], [8.712, 1.345, 7.998], [6.322, 9.856, 10.756], [7.343, 9.203, 6.938], [6.665, 4.953, 6.397], [2.045, 0.965, 10.243], [1.139, 9.95, 5.811], [4.779, 9.795, 10.568], [4.012, 5.833, 9.493], [8.544, 0.18, 9.122], [5.803, 9.532, 7.33], [6.145, 2.661, 7.868], [0.892, 7.412, 6.549], [7.179, 6.339, 8.556], [8.177, 4.59, 12.329], [1.331, 3.607, 9.184], [7.559, 0.303, 13.374], [2.012, 0.276, 8.786], [4.918, 3.121, 5.553], [3.235, 5.634, 10.983], [10.025, 1.533, 5.709], [9.655, 0.145, 10.31], [2.395, 6.893, 11.748], [5.038, 4.606, 9.303], [3.613, 2.255, 6.064], [4.439, 7.352, 9.479], [6.592, 10.105, 12.326], [2.027, 9.628, 22.86], [9.033, 7.956, 23.991], [0.294, 5.52, 22.382], [0.192, 6.188, 20.522], [8.963, 2.593, 21.728], [0.076, 0.21, 19.619], [9.042, 4.53, 22.888], [2.157, 0.341, 13.826], [3.848, 3.837, 19.082], [7.284, 6.711, 24.118], [3.472, 1.089, 12.509], [7.272, 1.246, 21.608], [5.531, 1.564, 23.565], [8.938, 9.648, 19.526], [2.093, 4.894, 19.253], [1.094, 0.972, 15.529], [9.358, 4.611, 14.554], [5.567, 2.297, 16.948], [3.774, 0.228, 23.398], [7.275, 0.228, 23.409], [5.53, 7.964, 23.984], [2.821, 2.987, 17.537], [3.994, 8.224, 16.484], [3.844, 3.543, 14.487], [3.879, 6.164, 20.432], [3.786, 9.15, 24.701], [1.937, 10.368, 18.733], [9.034, 1.56, 23.581], [2.468, 1.11, 17.079], [7.15, 1.909, 18.711], [5.776, 9.31, 17.428], [3.794, 5.523, 22.381], [9.07, 2.21, 16.01], [2.033, 1.564, 23.563], [7.206, 6.447, 20.418], [2.022, 7.057, 22.184], [5.336, 7.648, 20.204], [3.824, 3.644, 21.282], [6.673, 3.663, 15.031], [4.461, 6.225, 14.429], [2.047, 2.654, 21.82], [5.544, 4.537, 22.878], [9.679, 7.911, 16.079], [0.273, 0.226, 23.408], [5.524, 7.056, 22.178], [3.783, 6.709, 24.121], [1.61, 6.506, 15.887], [0.279, 9.146, 24.709], [2.361, 3.175, 11.548], [3.755, 0.002, 19.736], [7.273, 9.149, 24.709], [2.138, 2.231, 19.85], [2.043, 4.534, 22.879], [0.284, 6.705, 24.127], [7.299, 3.717, 21.219], [7.298, 5.52, 22.38], [0.284, 3.608, 21.142], [3.786, 1.045, 21.55], [7.709, 3.693, 17.938], [5.532, 9.629, 22.849], [7.19, 5.721, 18.337], [3.418, 8.595, 20.223], [0.684, 3.458, 18.927], [9.319, 7.822, 20.249], [5.627, 2.62, 21.786], [2.03, 7.96, 23.989], [9.12, 2.037, 19.694], [2.368, 8.951, 14.327], [0.285, 1.029, 21.52], [9.036, 7.053, 22.183], [9.027, 9.624, 22.863], [1.965, 7.115, 20.03], [3.04, 7.433, 15.168], [8.229, 7.925, 14.847], [0.417, 1.64, 17.844], [6.047, 7.462, 18.311], [9.05, 6.813, 18.569], [10.383, 1.559, 16.334], [8.264, 3.883, 15.911], [9.556, 6.974, 13.493], [5.606, 9.582, 19.656], [8.086, 5.798, 16.541], [3.657, 1.027, 15.298], [5.362, 2.21, 19.705], [3.898, 4.898, 13.278], [5.26, 2.21, 15.219], [5.432, 4.23, 12.415], [6.781, 8.528, 15.875], [10.475, 6.515, 17.089], [0.605, 8.769, 20.423], [5.343, 4.887, 18.489], [3.383, 8.111, 11.848], [1.128, 7.366, 18.216], [7.296, 6.419, 14.046], [6.551, 1.044, 14.442], [4.178, 8.424, 10.572], [8.443, 9.626, 14.065]]}, "structure_after_r2SCAN": {"cell_angstrom": [10.5, 10.5, 30.0], "elements": "Si O Si O O O O Si Si Si O Si Si O O O O O Si O O O Si Si O O Si O O Si Si O Si O O O O O Si O O Si O O O O O Si Si O O O O Si Si O O O O O O Si Si O O O O Si O Si O O O Hf Hf O Hf Hf O Hf Hf O O O O O O O O O Hf Hf Hf O O O O O O O Hf Hf Hf Hf O O O O Hf O O O Hf O O Hf O O O O O Hf O O O O O Hf O O O O Hf O Hf Hf Hf Hf O O O O O Hf Nb Nb O O O Be Nb O O O O O Nb Nb O O Nb O O O O O O Be O", "tags": "1111100100001101100111010101011000010011100001010010110000011100101110112221112112112111112221111212111212121111121222121121221211121111121112211111111111111111111111111", "positions_angstrom": [[7.397, 6.879, 10.063], [7.021, -0.346, 17.716], [0.999, 3.508, 10.771], [2.273, 5.939, 13.173], [7.142, 0.427, 9.916], [4.228, 0.771, 6.238], [3.615, 0.023, 8.592], [10.407, 6.346, 10.382], [8.544, 1.323, 6.354], [1.654, 8.799, 6.858], [7.317, 7.693, 6.335], [6.32, 3.353, 6.39], [8.677, 5.343, 13.533], [6.883, 3.296, 10.362], [10.498, 6.438, 8.779], [6.507, 5.948, 11.039], [8.892, 6.751, 10.667], [3.289, 8.769, 6.689], [4.272, 9.977, 7.207], [6.949, 8.375, 10.193], [0.682, 0.164, 12.538], [10.424, 3.879, 17.353], [1.027, 1.058, 6.069], [5.599, 3.107, 9.363], [3.034, 5.487, 8.255], [4.486, 2.188, 10.153], [7.544, 6.204, 6.977], [1.012, 7.295, 11.074], [8.376, 9.32, 8.218], [3.243, 1.717, 11.092], [6.78, 4.432, 11.511], [3.107, 3.1, 7.364], [0.102, 6.146, 7.199], [7.594, 2.522, 5.805], [7.888, 10.376, 5.938], [8.706, 1.055, 12.629], [9.104, 5.886, 6.67], [1.35, 9.315, 8.399], [10.032, 0.906, 11.678], [4.179, -0.48, 17.75], [0.275, 4.913, 11.069], [2.081, 4.222, 7.899], [1.308, 1.248, 7.674], [0.946, 4.78, 6.892], [2.177, 1.953, 5.291], [10.439, 2.409, 11.246], [8.712, 1.345, 7.998], [6.371, 9.762, 10.758], [7.343, 9.203, 6.938], [6.665, 4.953, 6.397], [2.05, 0.968, 10.241], [1.139, 9.95, 5.811], [4.811, 9.795, 10.673], [3.995, 5.846, 9.499], [8.544, 0.18, 9.122], [5.803, 9.532, 7.33], [6.145, 2.661, 7.868], [0.892, 7.412, 6.549], [7.179, 6.339, 8.556], [8.164, 4.404, 12.319], [1.387, 3.576, 9.214], [7.701, 0.036, 13.384], [2.012, 0.276, 8.786], [4.918, 3.121, 5.553], [3.232, 5.627, 10.984], [10.025, 1.533, 5.709], [9.703, 0.124, 10.261], [2.389, 6.84, 11.79], [5.025, 4.613, 9.325], [3.613, 2.255, 6.064], [4.38, 7.379, 9.534], [6.828, 9.757, 12.309], [1.933, 8.801, 22.818], [8.939, 7.129, 23.949], [0.2, 4.693, 22.34], [0.102, 5.406, 20.507], [8.879, 1.77, 21.676], [0.019, -0.547, 19.534], [8.949, 3.703, 22.846], [2.245, -0.12, 13.693], [3.827, 3.132, 19.094], [7.19, 5.884, 24.076], [3.477, 0.963, 12.489], [7.184, 0.427, 21.582], [5.437, 0.737, 23.523], [8.885, 8.908, 19.506], [2.004, 4.106, 19.273], [1.162, 0.446, 15.376], [9.417, 4.246, 14.516], [5.564, 1.749, 16.919], [3.68, -0.598, 23.356], [7.181, -0.599, 23.367], [5.437, 7.138, 23.942], [2.773, 2.264, 17.574], [3.944, 7.62, 16.498], [3.88, 3.121, 14.382], [3.824, 5.3, 20.385], [3.692, 8.324, 24.659], [1.868, 9.589, 18.61], [8.94, 0.733, 23.539], [2.452, 0.416, 17.005], [7.028, 1.315, 18.605], [5.728, 8.62, 17.399], [3.7, 4.696, 22.339], [9.148, 1.632, 15.77], [1.939, 0.737, 23.521], [7.11, 5.622, 20.374], [1.928, 6.23, 22.142], [5.265, 6.823, 20.126], [3.717, 2.811, 21.264], [6.716, 3.212, 15.057], [4.353, 5.757, 14.448], [1.932, 1.826, 21.775], [5.45, 3.71, 22.836], [9.636, 7.431, 16.184], [0.179, -0.601, 23.366], [5.43, 6.23, 22.136], [3.689, 5.882, 24.079], [1.469, 5.935, 15.814], [0.185, 8.319, 24.667], [2.437, 3.161, 11.6], [3.641, -0.824, 19.665], [7.179, 8.322, 24.667], [1.968, 1.388, 19.823], [1.949, 3.707, 22.837], [0.19, 5.878, 24.085], [7.207, 2.891, 21.173], [7.205, 4.694, 22.338], [0.191, 2.815, 21.129], [3.689, 0.194, 21.495], [7.755, 3.043, 17.817], [5.439, 8.802, 22.807], [7.195, 5.04, 18.29], [3.342, 7.738, 20.099], [0.611, 2.687, 18.852], [9.282, 7.104, 20.266], [5.539, 1.794, 21.749], [1.936, 7.133, 23.947], [9.066, 1.315, 19.62], [2.31, 8.516, 14.424], [0.163, 0.212, 21.486], [8.942, 6.226, 22.141], [8.933, 8.797, 22.821], [1.883, 6.268, 19.969], [2.907, 6.921, 15.164], [8.342, 7.663, 14.84], [0.37, 0.908, 17.706], [6.02, 6.728, 18.224], [9.014, 6.11, 18.603], [10.42, 0.934, 16.172], [8.367, 3.309, 15.828], [9.575, 6.689, 13.497], [5.501, 8.775, 19.633], [8.252, 5.189, 16.572], [3.709, 0.521, 15.236], [5.262, 1.487, 19.672], [3.8, 4.518, 13.192], [5.236, 1.769, 15.174], [5.416, 4.107, 12.377], [6.792, 8.101, 15.821], [10.343, 5.815, 17.004], [0.564, 8.012, 20.369], [5.35, 4.138, 18.505], [3.272, 8.158, 11.896], [1.044, 6.534, 18.196], [7.362, 6.097, 14.182], [6.566, 0.709, 14.363], [4.139, 8.45, 10.633], [8.584, 9.429, 14.182]]}, "run_times": ["melt and quench of 2 cells with the learned potential PET-MAD, 64 runs (169 atoms): 3,645 to 6,798 s each on 4 vCPUs (AMD EPYC).", "r²SCAN relaxation, 128 runs (169 atoms): 113 to 1,267 s each on 16 vCPUs (AMD EPYC, Intel Xeon).", "HSE06 single point, 4 runs (169 atoms): 490 to 841 s each on 16 vCPUs (AMD EPYC, Intel Xeon)."]}